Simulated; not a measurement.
{"formula": "PaP2O6F2", "space_group": "P-3m1", "property": "electric field gradients and quadrupole couplings", "method": {"name": "r²SCAN+rVV10", "program": "dft", "known_error": "In our tests on 74 crystals, none a known magnet or with a U, 83 quadrupole couplings lay typically 10% from the measured ones, but small ones can be far off, and in four salts with nearly degenerate d orbitals Fe's Mössbauer splittings were mostly 1.6 to 3 times too large."}, "notes": ["The gradients are for atoms at rest. Vzz is the tensor's principal value of largest size. A coupling is the size of eQVzz/h, for the isotope's tabulated quadrupole moment Q (Stone, IAEA, INDC(NDS)-0833, 2021).", "Spin–orbit coupling is left out, which can move the gradients at and beside Pa. In our tests it moved some heavy elements' by next to nothing, and Bi's in Bi₂Se₃ by over half.", "The gradients are those of the magnetic state, whose order, uneven filling of the orbitals or slight distortion can give a site a gradient or an asymmetry that the structure's symmetry forbids. Where it makes a site's atoms differ, the largest is given. An NQR line leaves out the hyperfine field of that order, which would split it.", "The remaining notes are on the crystal's structure and ground state.", "Few compounds of Pa have been made, so a missing competing phase is likelier than usual.", "A partly filled 5f shell has several states in r²SCAN, and a calculation can end in one that is up to 0.1 eV per atom above the lowest, with another gap and another ranking of the magnetic orders.", "r²SCAN puts the filled 5f levels of protactinium too high and the empty ones too low, so the real gap may be much wider than r²SCAN's, as it was by 1.5 to 2 eV in our tests of three dioxides.", "With spin–orbit coupling a gap in r²SCAN+rVV10 is usually too narrow, so it needn't be nearer the real one than the gap without.", "r²SCAN+rVV10 can choose the wrong magnetic order, or give one to a crystal that really has none."], "caution": "The crystal's structure or ground state is in some doubt; see the notes after the results.", "values": {"sites": {"Pa": {"Vzz_1e21_V_per_m2": null}, "P": {"Vzz_1e21_V_per_m2": 5.97, "asymmetry": 0.0}, "O": {"Vzz_1e21_V_per_m2": 9.16, "asymmetry": 0.16, "Vzz_axis": "towards a neighbouring P", "isotope": "17O", "quadrupole_coupling_size_MHz": 5.67, "highest_NQR_line_MHz": 1.69}, "F": {"Vzz_1e21_V_per_m2": 17.3, "asymmetry": 0.0}}}, "structure": {"cell": {"a": 5.823, "c": 5.169}, "sites": [["Pa", "1a", 0, 0, 0], ["P", "2d", "1/3", "2/3", 0.3136], ["O", "6i", 0.1886, 0.8114, 0.2369], ["F", "2d", "1/3", "2/3", 0.6146]], "relaxed_in": "r²SCAN+rVV10", "starting_structure": "a calculated one, made by putting other elements into a structure from the Materials Project or the Crystallography Open Database and relaxing it with the learned potential PET-OMat"}, "ground_state": {"method": "r²SCAN+rVV10", "program": "dft", "energy_above_hull_meV_per_atom": 12, "magnetic_order": "ferromagnetic", "kind_of_order_is_decided_in_this_method": false}, "notes_on_the_results": {"notes": ["In 10²¹ V/m², Vzz comes out as +29.0 (asymmetry 0.00) at Pa. That isn't given as a value, since the f shell may be partly filled, and this calculation can't be relied on for which of its orbitals are filled.", "By Löwdin's projections, O's p orbital along the axis of Vzz holds 1.53 electrons, and the two across it 1.76 each on average. These counts move charge from anions to cations, so they compare only between sites with like neighbours, and to about 0.03 electron. In our tests such counts followed large changes of a gradient, but not always those of about 10%.", "The remaining notes are on the crystal's structure and ground state.", "The crystal's relaxation moved far from the starting structure.", "The ground state's moments on protactinium are the spins alone, without the orbital moments that spin–orbit coupling brings. The real moments on protactinium, and their order, may be quite different, or they may vanish.", "The magnetic order is undecided, since the lowest states are too close to rank with confidence.", "The gap depends on the order: in r²SCAN+rVV10 and on the same k-points, another state, with opposed spins and no net moment, has a gap that is 0.09 eV wider."]}, "run_times": {"this_property": ["r²SCAN+rVV10 single point with electric field gradients (11 atoms, 384 k-points, spin-polarised): 15 s on 16 vCPUs (Intel Xeon).", "r²SCAN+rVV10 single point (11 atoms, 384 k-points, spin-polarised): 22 s on 16 vCPUs (Intel Xeon).", "Together these used 9.9 vCPU-minutes."]}}